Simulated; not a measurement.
{"formula": "Gd2(CN2)NCl", "space_group": "Cmmm", "property": "electric field gradients and quadrupole couplings", "method": {"name": "r²SCAN", "program": "dft", "known_error": "In our tests on 74 crystals, none a known magnet or with a U, 83 quadrupole couplings lay typically 10% from the measured ones, but small ones can be far off, and in four salts with nearly degenerate d orbitals Fe's Mössbauer splittings were mostly 1.6 to 3 times too large."}, "notes": ["The gradients are for atoms at rest. Vzz is the tensor's principal value of largest size. A coupling is the size of eQVzz/h, for the isotope's tabulated quadrupole moment Q (Stone, IAEA, INDC(NDS)-0833, 2021). A site's number counts its element's sites in the structure's order.", "Spin–orbit coupling is left out, which can move the gradients at and beside Gd. In our tests it moved some heavy elements' by next to nothing, and Bi's in Bi₂Se₃ by over half.", "The gradient at Gd1 and Gd2 is less sure than the known error says: in our tests on three metals, Gd's was 0.4 to 1.6 times the measured one.", "The gradients are those of the magnetic state, whose order, uneven filling of the orbitals or slight distortion can give a site a gradient or an asymmetry that the structure's symmetry forbids. Where it makes a site's atoms differ, the largest is given. An NQR line leaves out the hyperfine field of that order, which would split it.", "The remaining notes are on the crystal's structure and ground state.", "The gap in r²SCAN is typically 20 to 30% too narrow, by our tests.", "r²SCAN can choose the wrong magnetic order, or give one to a crystal that really has none."], "caution": "The crystal's structure or ground state is in some doubt; see the notes after the results.", "structure": {"cell": {"a": 9.221, "b": 13.072, "c": 3.744}, "sites": [["Gd", "4g", 0.2136, 0, 0], ["Gd", "4j", 0, 0.366, 0.5], ["C", "4e", 0.25, 0.25, 0], ["N", "4h", 0.3442, 0, 0.5], ["N", "8p", 0.17, 0.3246, 0], ["Cl", "4j", 0, 0.1229, 0.5]], "relaxed_in": "r²SCAN", "starting_structure": "a calculated one, made by putting other elements into a structure from the Materials Project or the Crystallography Open Database and relaxing it with the learned potential PET-OMat"}, "values": {"sites": {"Gd1": {"Vzz_1e21_V_per_m2": -25.0, "asymmetry": 0.13, "isotope": "155Gd", "quadrupole_coupling_size_MHz": 769, "highest_NQR_line_MHz": 385}, "Gd2": {"Vzz_1e21_V_per_m2": -13.6, "asymmetry": 0.52, "isotope": "155Gd", "quadrupole_coupling_size_MHz": 419, "highest_NQR_line_MHz": 219}, "C": {"Vzz_1e21_V_per_m2": -4.09, "asymmetry": 0.05}, "N1": {"Vzz_1e21_V_per_m2": 1.05, "asymmetry": 0.25, "isotope": "14N", "quadrupole_coupling_size_MHz": 0.518, "highest_NQR_line_MHz": 0.421}, "N2": {"Vzz_1e21_V_per_m2": 1.64, "asymmetry": 0.32, "isotope": "14N", "quadrupole_coupling_size_MHz": 0.811, "highest_NQR_line_MHz": 0.672}, "Cl": {"Vzz_1e21_V_per_m2": 1.58, "asymmetry": 0.38, "Vzz_axis": "along c", "isotope": "35Cl", "quadrupole_coupling_size_MHz": 3.12, "highest_NQR_line_MHz": 1.6}}}, "ground_state": {"method": "r²SCAN", "program": "dft", "energy_above_hull_meV_per_atom": 0, "magnetic_order": "antiferromagnetic", "kind_of_order_is_decided_in_this_method": false}, "notes_on_the_results": {"notes": ["By Löwdin's projections, Cl's p orbital along the axis of Vzz holds 1.83 electrons, and the two across it 1.84 each on average. These counts move charge from anions to cations, so they compare only between sites with like neighbours, and to about 0.03 electron. In our tests an imbalance of under 0.2 electron followed the gradient poorly.", "The remaining notes are on the crystal's structure and ground state.", "The magnetic order is undecided, since the lowest states are too close to rank with confidence."]}, "run_times": {"this_property": ["r²SCAN single point with electric field gradients (28 atoms, 96 k-points, spin-polarised): 55 s on 16 vCPUs (Intel Xeon).", "r²SCAN single point (28 atoms, 96 k-points, spin-polarised): 30 s on 16 vCPUs (AMD EPYC).", "Together these used 23 vCPU-minutes."]}}